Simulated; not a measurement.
{"material": "amorphous Tb₀.₆In₀.₄O₁.₅ on monolayer WSe₂", "family": "amorphous insulators on monolayer channels", "design": {"channel": "WSe2", "host": "Tb", "guest": "In", "share": 0.4, "nitrogen": 0}, "what": "one periodic stack of amorphous Tb₀.₆In₀.₄O₁.₅ and monolayer WSe₂, with two interfaces", "formula": "In20Tb30W12H8O79Se24", "method": "A stack is periodic, with one perfect trigonal prismatic sheet of 12 formula units between the two faces of a film of the insulator. The film was melted and quenched alone by the learned potential PET-MAD, with every mass set to 25 u, and four hydrogens on each face, which extra anions balance (two H₂O in an oxide). Restraints kept it within 21 Å, the anions apart, and each hydrogen on an anion near its face. That potential, with D3's dispersion, laid the sheet on the film and set the stack's height. Then r²SCAN+rVV10 relaxed its atoms for up to about eight steps at Γ, and r²SCAN at one other k-point lined up the sheet and the film's middle by the potentials at their atoms. The insulator's edges are medians over 6 cells of the glass alone, which PET-MAD quenched and r²SCAN relaxed. They are from PBE0 with 1/ε∞ of exact exchange, in one snapshot of PET-MAD's zero-point and 300 K vibrations. The sheet is cut from the 2H crystal, as r²SCAN+rVV10 relaxes that. Its edges are the free sheet's in HSE06, each moved as spin–orbit coupling moves r²SCAN's. The code is our DFT code, but for the crystal, the spin–orbit shifts and the glass's ε∞, which are VASP's.", "check_against_measurements": {"summary": "This method failed its check, against 20 barriers for holes by photoemission on MoS₂ and WS₂ of one or more layers. A change of insulator was 1.31 eV off (root mean square), where 0.5 was allowed and predicting no change gives 1.28. The values were 1.0 eV off, and the worst, one each of TiO₂ and ZnO, 2.5 eV. Three changes of channel on silica were 0.95 eV off, against 0.57. Six conduction edges by internal photoemission were from 0.4 eV too low to 1.4 eV too high. These figures are from before hydrogen was tethered to the anions in the melt. The channel's gap, which the barrier for electrons subtracts, is unchecked, as are the density, the permittivity and the bonds.", "properties": {}}, "known_limit": "Where our DFT code holds a lanthanide's 4f shell in the core, it uses pslibrary's PAW files with an added f projector. That projector was set by agreement with VASP, so a repeat in VASP isn't wholly independent.", "caveats": ["The barriers rest on the dipoles of the film's faces, which the potential and the assumed amount of hydrogen set, and the standard errors leave that out. The potential feels no long-range field, and nothing keeps a film unpolarised. So a stack's barriers are for the film's middle, between faces whose own can differ by 2 eV. An insulator that is grown on a sheet may meet it quite differently, and its screening of the sheet's gap isn't included.", "A stack has a gap if r²SCAN gives it over 0.3 eV at its one k-point. The others are averaged in, and the mean is unsound if they are the majority.", "The learned potential treated Tb as Y. DFT has Tb with its 4f shell in the core, so the edges leave out any 4f levels.", "By our own rule, a cell is partly crystallised if its cations' strongest Bragg peak is over half a perfect crystal's. Glassy ones have 0.15 to 0.4 of it, and some lie between.", "The hybrid's gaps of these glasses can miss those of real films by about 2 eV either way. Silica's is 9.9 eV against a measured 8.9 (Afanas'ev and Stesmans, 2000).", "The quick quench leaves defects in some films, such as molecules of water, or silicon with under four anions."], "this_stack": {"electron_barrier_ev": 1.69, "hole_barrier_ev": 0.802, "r2scan_gap_at_one_k_point_ev": 1.704}, "mean_of_all_stacks": {"electron_barrier_ev": 1.053, "hole_barrier_ev": 1.439, "percent_with_a_gap": 93.75}, "partly_crystallised": false, "strongest_bragg_peak_of_the_cations": 0.274, "closest_pair_across_without_hydrogen": {"atoms": "Se–O", "angstrom": 2.82}, "hydrogens_on_no_anion": 0, "oxygens_with_two_or_more_hydrogens": 0, "quench_ps": 14.7, "structure_from_learned_potential": {"lattice_angstrom": [[11.424, 0.0, 0.0], [-5.712, 9.894, 0.0], [0.0, 0.0, 25.823]], "sites_fractional": [["W", 0.1536, 0.6092, 0.0677], ["Se", 0.8201, 0.2765, 0.0038], ["Se", 0.8211, 0.2765, 0.133], ["W", 0.3192, 0.9415, 0.0685], ["Se", 0.9861, 0.6087, 0.0038], ["Se", 0.9881, 0.6101, 0.1326], ["W", 0.1539, 0.1086, 0.0688], ["Se", 0.821, 0.7765, 0.0037], ["Se", 0.8213, 0.7768, 0.1323], ["W", 0.3155, 0.4379, 0.0673], ["Se", 0.9884, 0.1102, 0.0039], ["Se", 0.9869, 0.1101, 0.1326], ["W", 0.4864, 0.779, 0.0675], ["Se", 0.1522, 0.4421, 0.0029], ["Se", 0.1533, 0.4429, 0.1324], ["W", 0.4876, 0.2755, 0.0697], ["Se", 0.1539, 0.9428, 0.0039], ["Se", 0.1532, 0.9421, 0.1331], ["W", 0.6565, 0.6092, 0.0682], ["Se", 0.3216, 0.2724, 0.0049], ["Se", 0.3196, 0.2761, 0.1333], ["W", 0.8209, 0.9435, 0.0683], ["Se", 0.487, 0.6084, 0.0053], ["Se", 0.4833, 0.6065, 0.1293], ["W", 0.6544, 0.1103, 0.0686], ["Se", 0.3195, 0.7767, 0.0028], ["Se", 0.32, 0.7751, 0.1326], ["W", 0.8207, 0.4426, 0.0688], ["Se", 0.4868, 0.1088, 0.0052], ["Se", 0.4868, 0.1082, 0.1334], ["W", 0.9876, 0.7762, 0.0682], ["Se", 0.6536, 0.4408, 0.005], ["Se", 0.6546, 0.4438, 0.1335], ["W", 0.987, 0.277, 0.068], ["Se", 0.6551, 0.9448, 0.0037], ["Se", 0.6536, 0.9432, 0.1324], ["O", 0.7535, 0.8755, 0.7844], ["Tb", 0.6687, 0.3606, 0.4572], ["O", 0.6352, 0.3972, 0.5417], ["O", 0.8133, 0.4574, 0.6622], ["O", 0.5737, 0.6521, 0.7041], ["O", 0.9355, 0.6609, 0.5813], ["O", 0.8721, 0.4524, 0.7819], ["Tb", 0.4248, 0.3674, 0.6243], ["In", 0.6903, 0.8659, 0.4926], ["In", 0.8222, 0.4476, 0.5744], ["O", 0.0325, 0.1963, 0.8195], ["Tb", 0.7051, 0.4215, 0.8381], ["In", 0.0257, 0.6469, 0.8055], ["O", 0.3702, 0.3893, 0.5334], ["O", 0.8908, 0.3075, 0.5775], ["Tb", 0.3454, 0.7272, 0.4985], ["O", 0.8849, 0.4533, 0.4911], ["O", 0.6963, 0.7884, 0.4139], ["O", 0.9716, 0.8024, 0.7943], ["Tb", 0.1888, 0.9247, 0.7621], ["Tb", 0.2098, 0.9328, 0.422], ["O", 0.2835, 0.3718, 0.9075], ["O", 0.5853, 0.2617, 0.2738], ["O", 0.6898, 0.5752, 0.7835], ["Tb", 0.7505, 0.4293, 0.3257], ["Tb", 0.6405, 0.0617, 0.4104], ["Tb", 0.2299, 0.3995, 0.4636], ["Tb", 0.4265, 0.9826, 0.6384], ["O", 0.5932, 0.9835, 0.8113], ["O", 0.1112, 0.5493, 0.6377], ["O", 0.1829, 0.8631, 0.6367], ["O", 0.6224, 0.7484, 0.2239], ["Tb", 0.7868, 0.7458, 0.8458], ["O", 0.5201, 0.7026, 0.5396], ["O", 0.1319, 0.562, 0.8423], ["O", 0.8716, 0.7332, 0.6777], ["O", 0.6631, 0.5523, 0.8925], ["In", 0.8064, 0.0696, 0.8221], ["O", 0.5948, 0.5165, 0.447], ["In", 0.3325, 0.1951, 0.5136], ["O", 0.8164, 0.8781, 0.297], ["Tb", 0.4749, 0.0768, 0.8326], ["Tb", 0.6419, 0.9161, 0.2807], ["O", 0.1629, 0.7474, 0.4697], ["O", 0.3446, 0.0523, 0.7058], ["In", 0.4068, 0.2442, 0.7427], ["Tb", 0.0734, 0.2244, 0.7205], ["In", 0.5246, 0.0585, 0.5206], ["O", 0.1946, 0.5239, 0.5187], ["In", 0.5073, 0.6851, 0.6236], ["O", 0.9028, 0.6219, 0.8715], ["O", 0.1524, 0.4287, 0.7471], ["O", 0.4679, 0.9432, 0.2897], ["O", 0.1369, 0.7341, 0.3628], ["O", 0.5149, 0.7424, 0.3246], ["In", 0.8742, 0.8695, 0.7283], ["Tb", 0.225, 0.2353, 0.8454], ["O", 0.2786, 0.0734, 0.348], ["O", 0.1822, 0.9909, 0.4996], ["In", 0.0042, 0.3721, 0.8055], ["O", 0.047, 0.1609, 0.3408], ["O", 0.5501, 0.2461, 0.8892], ["O", 0.8302, 0.9469, 0.8825], ["Tb", 0.0099, 0.0382, 0.502], ["O", 0.1991, 0.1884, 0.4482], ["O", 0.6346, 0.5433, 0.3279], ["Tb", 0.7304, 0.2824, 0.7193], ["O", 0.9873, 0.8815, 0.4193], ["O", 0.4614, 0.16, 0.4708], ["O", 0.3483, 0.1595, 0.5938], ["Tb", 0.1715, 0.0519, 0.6449], ["O", 0.6309, 0.245, 0.376], ["O", 0.409, 0.7062, 0.7636], ["Tb", 0.5992, 0.8906, 0.7279], ["O", 0.708, 0.1914, 0.4764], ["O", 0.4415, 0.8012, 0.6616], ["Tb", 0.5148, 0.5971, 0.3815], ["O", 0.9444, 0.4349, 0.3363], ["O", 0.3201, 0.4155, 0.3805], ["Tb", 0.134, 0.8241, 0.5512], ["O", 0.069, 0.2444, 0.5228], ["O", 0.5542, 0.3536, 0.6871], ["O", 0.8641, 0.2034, 0.7524], ["Tb", 0.8304, 0.7979, 0.5974], ["O", 0.8334, 0.5439, 0.4018], ["In", 0.9067, 0.2683, 0.4967], ["O", 0.6304, 0.0754, 0.6891], ["O", 0.7653, 0.9107, 0.6667], ["O", 0.544, 0.9132, 0.4737], ["Tb", 0.2581, 0.6037, 0.6988], ["O", 0.7834, 0.741, 0.5117], ["In", 0.7275, 0.6855, 0.2726], ["O", 0.0331, 0.9509, 0.5799], ["Tb", 0.3446, 0.7195, 0.8381], ["O", 0.3274, 0.5002, 0.6353], ["O", 0.4156, 0.9528, 0.3923], ["O", 0.5124, 0.6696, 0.854], ["In", 0.4748, 0.5118, 0.9029], ["O", 0.0302, 0.358, 0.4275], ["O", 0.5855, 0.2539, 0.7825], ["O", 0.0173, 0.2047, 0.642], ["O", 0.8292, 0.2582, 0.8612], ["In", 0.2386, 0.2197, 0.3677], ["O", 0.3453, 0.6426, 0.4199], ["Tb", 0.0267, 0.5549, 0.4271], ["In", 0.9563, 0.2717, 0.3532], ["O", 0.2991, 0.1113, 0.81], ["Tb", 0.8825, 0.9664, 0.3732], ["O", 0.3537, 0.8849, 0.5545], ["O", 0.0711, 0.0207, 0.7233], ["O", 0.2744, 0.2582, 0.6864], ["O", 0.3861, 0.381, 0.7963], ["O", 0.8083, 0.9711, 0.5568], ["Tb", 0.1232, 0.3977, 0.5909], ["In", 0.5804, 0.5487, 0.5265], ["O", 0.8487, 0.0525, 0.4491], ["In", 0.4654, 0.1031, 0.327], ["O", 0.7667, 0.0785, 0.3419], ["Tb", 0.3505, 0.7685, 0.3519], ["O", 0.623, 0.5881, 0.6099], ["O", 0.1391, 0.7104, 0.736], ["In", 0.6944, 0.5543, 0.6942], ["O", 0.6096, 0.0911, 0.5903], ["In", 0.5012, 0.5825, 0.7777], ["In", 0.8088, 0.6928, 0.4357], ["Tb", 0.0152, 0.6567, 0.6622], ["O", 0.2933, 0.8736, 0.8279], ["Tb", 0.7951, 0.0954, 0.6195], ["O", 0.8379, 0.5884, 0.2572], ["H", 0.5585, 0.2478, 0.2381], ["H", 0.8964, 0.6096, 0.2277], ["H", 0.5334, 0.6776, 0.2144], ["H", 0.0728, 0.7151, 0.3354], ["H", 0.5503, 0.2477, 0.9263], ["H", 0.9331, 0.616, 0.9057], ["H", 0.8529, 0.2625, 0.8973], ["H", 0.8605, 0.9873, 0.916]]}, "structure_after_r2scan": {"lattice_angstrom": [[11.424, 0.0, 0.0], [-5.712, 9.894, 0.0], [0.0, 0.0, 25.823]], "sites_fractional": [["W", 0.1462, 0.5722, 0.0706], ["Se", 0.8124, 0.2407, 0.0059], ["Se", 0.8121, 0.2395, 0.1357], ["W", 0.3114, 0.9053, 0.0712], ["Se", 0.9786, 0.5728, 0.0065], ["Se", 0.9799, 0.5731, 0.1353], ["W", 0.1462, 0.0721, 0.0716], ["Se", 0.8119, 0.7401, 0.006], ["Se", 0.8118, 0.7405, 0.1356], ["W", 0.3096, 0.4029, 0.0702], ["Se", 0.9802, 0.0736, 0.0067], ["Se", 0.9786, 0.0735, 0.1356], ["W", 0.479, 0.7406, 0.0708], ["Se", 0.1454, 0.4057, 0.0053], ["Se", 0.1455, 0.4058, 0.1355], ["W", 0.4786, 0.239, 0.0718], ["Se", 0.1453, 0.9059, 0.0063], ["Se", 0.1452, 0.9052, 0.1362], ["W", 0.646, 0.5734, 0.0711], ["Se", 0.3122, 0.2368, 0.0067], ["Se", 0.3117, 0.2393, 0.1364], ["W", 0.8116, 0.9066, 0.0709], ["Se", 0.4781, 0.5721, 0.0068], ["Se", 0.4757, 0.5702, 0.1341], ["W", 0.6458, 0.0739, 0.0705], ["Se", 0.3122, 0.7397, 0.0058], ["Se", 0.3123, 0.7389, 0.1357], ["W", 0.8118, 0.406, 0.0713], ["Se", 0.4776, 0.0723, 0.0065], ["Se", 0.4788, 0.072, 0.136], ["W", 0.9785, 0.7401, 0.071], ["Se", 0.6455, 0.4065, 0.0071], ["Se", 0.6459, 0.4071, 0.1362], ["W", 0.9791, 0.2409, 0.0707], ["Se", 0.6456, 0.9069, 0.0058], ["Se", 0.6454, 0.9087, 0.1351], ["O", 0.7535, 0.8808, 0.7849], ["Tb", 0.6698, 0.3711, 0.4554], ["O", 0.6332, 0.4048, 0.5407], ["O", 0.8133, 0.4656, 0.6605], ["O", 0.5723, 0.6575, 0.7029], ["O", 0.9362, 0.6704, 0.5811], ["O", 0.8793, 0.4644, 0.7796], ["Tb", 0.4301, 0.3781, 0.6251], ["In", 0.692, 0.8759, 0.491], ["In", 0.8227, 0.4563, 0.573], ["O", 0.024, 0.2041, 0.8235], ["Tb", 0.7143, 0.4275, 0.8388], ["In", 0.033, 0.6583, 0.8054], ["O", 0.3691, 0.3997, 0.5327], ["O", 0.8958, 0.3182, 0.5764], ["Tb", 0.3463, 0.7384, 0.4965], ["O", 0.8852, 0.4644, 0.4901], ["O", 0.6989, 0.8007, 0.4119], ["O", 0.9749, 0.8115, 0.7943], ["Tb", 0.1939, 0.9324, 0.76], ["Tb", 0.2174, 0.952, 0.4217], ["O", 0.2881, 0.3525, 0.9136], ["O", 0.5867, 0.2743, 0.2721], ["O", 0.6932, 0.5834, 0.7841], ["Tb", 0.7548, 0.4408, 0.3244], ["Tb", 0.6447, 0.0707, 0.4085], ["Tb", 0.2307, 0.4077, 0.4602], ["Tb", 0.4296, 0.9942, 0.6378], ["O", 0.5934, 0.9904, 0.8108], ["O", 0.1137, 0.5549, 0.6376], ["O", 0.1828, 0.8742, 0.6381], ["O", 0.6071, 0.7364, 0.2233], ["Tb", 0.789, 0.7513, 0.8471], ["O", 0.5212, 0.7122, 0.5382], ["O", 0.136, 0.569, 0.8426], ["O", 0.8748, 0.7435, 0.6781], ["O", 0.6686, 0.5541, 0.8941], ["In", 0.8042, 0.0764, 0.8219], ["O", 0.5952, 0.5281, 0.4457], ["In", 0.3365, 0.2079, 0.5129], ["O", 0.822, 0.8906, 0.293], ["Tb", 0.4766, 0.0852, 0.8343], ["Tb", 0.6446, 0.928, 0.2771], ["O", 0.1677, 0.7624, 0.469], ["O", 0.3508, 0.0666, 0.7055], ["In", 0.41, 0.2554, 0.7444], ["Tb", 0.0704, 0.2302, 0.7186], ["In", 0.5267, 0.0699, 0.5193], ["O", 0.1913, 0.5327, 0.5153], ["In", 0.5081, 0.694, 0.6215], ["O", 0.9123, 0.6344, 0.872], ["O", 0.1617, 0.4343, 0.7491], ["O", 0.4692, 0.9544, 0.2868], ["O", 0.1374, 0.7505, 0.3627], ["O", 0.5174, 0.7551, 0.3217], ["In", 0.8795, 0.8794, 0.7297], ["Tb", 0.2173, 0.2346, 0.8453], ["O", 0.282, 0.0851, 0.3449], ["O", 0.1879, 0.0048, 0.5004], ["In", 0.0057, 0.3809, 0.8044], ["O", 0.0505, 0.174, 0.3371], ["O", 0.5492, 0.2538, 0.891], ["O", 0.8265, 0.9538, 0.8833], ["Tb", 0.0111, 0.0452, 0.4995], ["O", 0.2024, 0.1943, 0.4445], ["O", 0.6391, 0.5561, 0.3265], ["Tb", 0.7294, 0.2915, 0.7178], ["O", 0.9909, 0.8944, 0.4197], ["O", 0.4609, 0.1683, 0.4684], ["O", 0.3506, 0.1703, 0.5937], ["Tb", 0.1715, 0.0643, 0.6441], ["O", 0.6353, 0.2549, 0.3744], ["O", 0.4145, 0.7169, 0.7639], ["Tb", 0.6038, 0.9002, 0.7267], ["O", 0.7098, 0.2017, 0.4752], ["O", 0.4447, 0.8104, 0.6608], ["Tb", 0.5163, 0.6088, 0.3793], ["O", 0.9512, 0.4494, 0.3331], ["O", 0.3202, 0.4262, 0.3774], ["Tb", 0.1366, 0.8353, 0.5511], ["O", 0.0714, 0.2531, 0.5194], ["O", 0.5585, 0.3646, 0.6891], ["O", 0.8652, 0.2104, 0.7507], ["Tb", 0.8318, 0.8073, 0.5971], ["O", 0.8358, 0.555, 0.4006], ["In", 0.9087, 0.2786, 0.495], ["O", 0.6326, 0.0843, 0.6873], ["O", 0.7724, 0.9232, 0.6673], ["O", 0.546, 0.9241, 0.4731], ["Tb", 0.2634, 0.6098, 0.6988], ["O", 0.7852, 0.7513, 0.5104], ["In", 0.7334, 0.6969, 0.2711], ["O", 0.0351, 0.9609, 0.5786], ["Tb", 0.3497, 0.7279, 0.8387], ["O", 0.3304, 0.5089, 0.6339], ["O", 0.4199, 0.9642, 0.3903], ["O", 0.5144, 0.6706, 0.8554], ["In", 0.4722, 0.492, 0.8918], ["O", 0.0299, 0.3674, 0.4252], ["O", 0.5874, 0.2618, 0.7831], ["O", 0.0262, 0.2103, 0.6386], ["O", 0.8204, 0.273, 0.859], ["In", 0.241, 0.2306, 0.3642], ["O", 0.3456, 0.6547, 0.4171], ["Tb", 0.0312, 0.5683, 0.4266], ["In", 0.9587, 0.2836, 0.3506], ["O", 0.3006, 0.1188, 0.8097], ["Tb", 0.8875, 0.978, 0.3706], ["O", 0.3568, 0.8956, 0.5547], ["O", 0.0756, 0.0334, 0.725], ["O", 0.2797, 0.2726, 0.6893], ["O", 0.3983, 0.3961, 0.8053], ["O", 0.8082, 0.98, 0.5558], ["Tb", 0.1294, 0.4073, 0.5881], ["In", 0.5805, 0.5579, 0.5254], ["O", 0.8487, 0.0621, 0.4468], ["In", 0.4691, 0.1142, 0.325], ["O", 0.7692, 0.0873, 0.3387], ["Tb", 0.3491, 0.7798, 0.3489], ["O", 0.6248, 0.5973, 0.6088], ["O", 0.1461, 0.7171, 0.7358], ["In", 0.6982, 0.5655, 0.6944], ["O", 0.6134, 0.107, 0.5889], ["In", 0.5072, 0.5943, 0.7773], ["In", 0.8102, 0.7041, 0.4343], ["Tb", 0.0176, 0.6635, 0.6622], ["O", 0.2939, 0.8813, 0.8282], ["Tb", 0.7978, 0.1064, 0.6179], ["O", 0.8378, 0.5955, 0.2536], ["H", 0.5522, 0.2744, 0.2382], ["H", 0.9149, 0.6315, 0.231], ["H", 0.5157, 0.6699, 0.2326], ["H", 0.0707, 0.7329, 0.3365], ["H", 0.5506, 0.2703, 0.9274], ["H", 0.9416, 0.6208, 0.9053], ["H", 0.8425, 0.2739, 0.8952], ["H", 0.8659, 0.9994, 0.9154]]}, "definitions": "The barrier for holes is the channel's valence edge less the insulator's, and that for electrons is the insulator's conduction edge less the channel's. By our own rule, the glass's valence edge passes over one filled level for every 20 anions, which in oxides usually puts it 0.2 to 0.7 eV under the highest, and with nitrogen can put it further. Its conduction edge passes over up to as many empty levels that are spread over fewer than ten atoms.", "run_times": ["r²SCAN and HSE06 on the channel in our DFT code, 2 runs (3 to 12 atoms): 24 to 45 s each on 16 vCPUs (AMD EPYC, Intel Xeon).", "melt, quench and vibrations of the glass with PET-MAD, 6 runs (100 atoms): 1,605 to 2,419 s each on 4 vCPUs (AMD EPYC).", "r²SCAN relaxation of the glass in our DFT code, 6 runs (100 atoms): 94 to 527 s each on 16 vCPUs (AMD EPYC).", "levels of the glass in our DFT code, once with HSE06 and twice with dielectric-dependent PBE0, 6 runs (100 atoms): 306 to 399 s each on 16 vCPUs (AMD EPYC, Intel Xeon).", "melt and quench of the film with PET-MAD, 16 runs (137 atoms): 2,059 to 2,475 s each on 4 vCPUs (AMD EPYC).", "relaxation of the sheet on the film with PET-MAD and D3, 16 runs (173 atoms): 570 to 3,611 s each on 4 vCPUs (AMD EPYC).", "r²SCAN+rVV10 relaxation of the stack in our DFT code, 16 runs (173 atoms): 100 to 329 s each on 16 vCPUs (AMD EPYC, Intel Xeon)."]}